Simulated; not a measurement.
{"material": "amorphous Sc₀.₆B₀.₄O₁.₅ on 4H-SiC", "family": "amorphous insulators on GaN and silicon carbide", "design": {"channel": "4H-SiC", "host": "Sc", "guest": "B", "share": 0.4, "nitrogen": 0}, "what": "one cell of amorphous Sc₀.₆B₀.₄O₁.₅", "formula": "Sc28B18O69", "method": "Quenched from the melt with the learned potential PET-MAD, which also gave the vibrations, and relaxed with its cell in r²SCAN (our DFT code). The gap with vibrations is from one snapshot, so its difference from the gap at rest is noisy. A gap is at Γ. It passes over one filled level for every 20 anions, and up to as many empty ones that are spread over fewer than ten atoms. The optical permittivity is from r²SCAN in VASP.", "check_against_measurements": {"summary": "Barriers for holes were compared with 18 photoemission values from three groups, mostly of simple oxides on GaN. A change of insulator within one group's values was 0.63 eV off, against 1.03 eV for predicting no change, but among the metal oxides alone it was hardly better than predicting no change. Barriers for electrons failed the same check (1.6 eV off, no better than no change), and oxynitrides, the interface's own dipole and the other properties are unchecked.", "properties": {"barrier for holes": {"bar": "missed, with an error in a change of 0.63 eV, where 0.5 was allowed and predicting no change gives 1.03", "least_change_taken_as_resolved": "0.65 eV"}}, "failed": {"barrier for electrons": "an error in a change of 1.63 eV, against a bar of 0.50 and 1.60 for predicting no change"}}, "known_limit": "Against 12 measured cases on GaN and SiC, ten of this method's conduction edges were within about 0.8 eV, as often high as low. MgO's was about 3 eV too low, and that of an oxide of Al and Ti 1.5 eV too high. So a change in the barrier for electrons between insulators was no better than predicting none.", "caveats": ["By our own rule, a cell is partly crystallised if its cations' strongest Bragg peak is over half a perfect crystal's. Glassy ones have 0.15 to 0.4 of it, and some lie between.", "The hybrid's gaps of these glasses can miss those of real films by about 2 eV either way. Silica's is 9.9 eV against a measured 8.9 (Afanas'ev and Stesmans, 2000), and MgO's barriers on GaN are 2.3 eV for holes and 0.1 for electrons, against a measured 1.2 and 2.8 (Supardan and colleagues, 2019)."], "quench_ps": 14.4, "partly_crystallised": false, "density_g_cm3": 2.89, "optical_permittivity_zz": 3.253, "gap_ev": {"r2scan": 4.403, "hse06": 5.7, "dielectric_dependent_pbe0": 7.094, "dielectric_dependent_pbe0_with_vibrations": 6.694}, "cations": {"B": {"anions_around": 3.0, "median_bond_angstrom": 1.375}, "Sc": {"anions_around": 5.786, "median_bond_angstrom": 2.113}}, "largest_force_left_ev_angstrom": 0.135, "structure_from_learned_potential": {"lattice_angstrom": [[11.458, 0.0, 0.0], [0.0, 11.458, 0.0], [0.0, 0.0, 11.458]], "sites_fractional": [["Sc", 0.844, 0.3754, 0.3719], ["B", 0.4212, 0.59, 0.9197], ["B", 0.2616, 0.2932, 0.1077], ["B", 0.2645, 0.3864, 0.5022], ["Sc", 0.4032, 0.1697, 0.5648], ["O", 0.7868, 0.5331, 0.3204], ["O", 0.309, 0.4386, 0.6038], ["O", 0.6957, 0.5312, 0.6912], ["Sc", 0.3035, 0.059, 0.0583], ["Sc", 0.1517, 0.9557, 0.6069], ["O", 0.9013, 0.9745, 0.1615], ["O", 0.2165, 0.9674, 0.4378], ["B", 0.9373, 0.0046, 0.2783], ["O", 0.2537, 0.2666, 0.4921], ["O", 0.7505, 0.0162, 0.8351], ["O", 0.3261, 0.0917, 0.2315], ["O", 0.5621, 0.3587, 0.89], ["O", 0.8395, 0.71, 0.424], ["O", 0.2306, 0.6145, 0.1351], ["B", 0.7719, 0.2484, 0.56], ["O", 0.0592, 0.4292, 0.126], ["Sc", 0.8461, 0.0536, 0.9866], ["B", 0.3384, 0.3754, 0.7015], ["B", 0.8278, 0.5914, 0.4142], ["O", 0.6806, 0.7219, 0.1509], ["O", 0.8915, 0.44, 0.7714], ["Sc", 0.8755, 0.6003, 0.6863], ["O", 0.0534, 0.5822, 0.6584], ["O", 0.4242, 0.2915, 0.6954], ["B", 0.5602, 0.4379, 0.9819], ["O", 0.8819, 0.475, 0.0319], ["Sc", 0.0145, 0.2525, 0.2026], ["Sc", 0.8874, 0.1026, 0.7008], ["O", 0.0424, 0.085, 0.6144], ["O", 0.8896, 0.237, 0.5646], ["O", 0.6764, 0.891, 0.0282], ["O", 0.0496, 0.5918, 0.342], ["Sc", 0.0741, 0.8867, 0.9029], ["O", 0.6023, 0.8541, 0.7895], ["Sc", 0.7922, 0.3093, 0.0572], ["O", 0.843, 0.3023, 0.2183], ["Sc", 0.3231, 0.9286, 0.2974], ["O", 0.2256, 0.4661, 0.4224], ["Sc", 0.4076, 0.24, 0.2529], ["Sc", 0.1699, 0.5032, 0.2504], ["O", 0.9289, 0.7607, 0.1601], ["O", 0.5023, 0.7845, 0.0764], ["O", 0.3193, 0.649, 0.9463], ["O", 0.0797, 0.8234, 0.4949], ["Sc", 0.7489, 0.5965, 0.0652], ["Sc", 0.0908, 0.157, 0.9351], ["O", 0.4657, 0.8933, 0.3823], ["O", 0.1323, 0.7203, 0.9797], ["O", 0.2688, 0.3529, 0.2119], ["O", 0.9433, 0.1912, 0.0444], ["O", 0.904, 0.8781, 0.9886], ["Sc", 0.6156, 0.6754, 0.753], ["Sc", 0.0662, 0.2268, 0.5055], ["O", 0.4074, 0.9164, 0.9417], ["O", 0.027, 0.3021, 0.8421], ["O", 0.5767, 0.1827, 0.2134], ["O", 0.5015, 0.1001, 0.0369], ["O", 0.656, 0.439, 0.0546], ["O", 0.9127, 0.9228, 0.3602], ["O", 0.6114, 0.8493, 0.5337], ["Sc", 0.7846, 0.8198, 0.8571], ["O", 0.818, 0.2813, 0.8731], ["O", 0.7214, 0.2676, 0.452], ["B", 0.5727, 0.9006, 0.4294], ["Sc", 0.3323, 0.9925, 0.7939], ["B", 0.1479, 0.8727, 0.4109], ["O", 0.4698, 0.5133, 0.0008], ["O", 0.9942, 0.1053, 0.2981], ["O", 0.7961, 0.9969, 0.6014], ["O", 0.3052, 0.0434, 0.6332], ["O", 0.664, 0.962, 0.3733], ["O", 0.276, 0.1324, 0.8831], ["B", 0.5924, 0.143, 0.1022], ["Sc", 0.4181, 0.2394, 0.8722], ["B", 0.9093, 0.8628, 0.1097], ["Sc", 0.5823, 0.9901, 0.914], ["O", 0.4961, 0.0839, 0.7909], ["O", 0.2791, 0.3864, 0.8034], ["O", 0.7936, 0.7531, 0.695], ["Sc", 0.0616, 0.5092, 0.4997], ["O", 0.5527, 0.0816, 0.5464], ["O", 0.1827, 0.8961, 0.7694], ["O", 0.4732, 0.6093, 0.8168], ["O", 0.4673, 0.2315, 0.4077], ["O", 0.9686, 0.7072, 0.8549], ["O", 0.7151, 0.6656, 0.9087], ["O", 0.8742, 0.5212, 0.5059], ["B", 0.2333, 0.6564, 0.028], ["B", 0.0471, 0.6541, 0.9223], ["B", 0.0006, 0.4777, 0.037], ["Sc", 0.7879, 0.8726, 0.4792], ["O", 0.3306, 0.8872, 0.125], ["O", 0.0824, 0.3646, 0.6052], ["O", 0.3641, 0.2729, 0.051], ["O", 0.0185, 0.34, 0.3701], ["O", 0.1663, 0.2243, 0.0858], ["O", 0.1567, 0.8306, 0.2998], ["O", 0.9784, 0.0457, 0.8505], ["B", 0.9143, 0.3405, 0.8321], ["B", 0.4133, 0.8567, 0.0465], ["O", 0.1439, 0.998, 0.0096], ["O", 0.0596, 0.5324, 0.9401], ["B", 0.6222, 0.8006, 0.0871], ["Sc", 0.1078, 0.4441, 0.7544], ["Sc", 0.9928, 0.7519, 0.3244], ["Sc", 0.6975, 0.3792, 0.7655], ["Sc", 0.6312, 0.9853, 0.6666], ["Sc", 0.6141, 0.1384, 0.3931], ["O", 0.7122, 0.2394, 0.6625], ["O", 0.7001, 0.1493, 0.0481]]}, "structure_after_r2scan": {"lattice_angstrom": [[11.354, 0.053, 0.086], [0.053, 11.323, 0.022], [0.086, 0.022, 11.432]], "sites_fractional": [["Sc", 0.8492, 0.3832, 0.3669], ["B", 0.3966, 0.5806, 0.9595], ["B", 0.2616, 0.2759, 0.1106], ["B", 0.2726, 0.4064, 0.4746], ["Sc", 0.4656, 0.1396, 0.6212], ["O", 0.7919, 0.5458, 0.2972], ["O", 0.3486, 0.4359, 0.5625], ["O", 0.6544, 0.5336, 0.6969], ["Sc", 0.3012, 0.0565, 0.0801], ["Sc", 0.1782, 0.9616, 0.5871], ["O", 0.9765, 0.0074, 0.1814], ["O", 0.2851, 0.8741, 0.473], ["B", 0.0165, 0.0124, 0.2973], ["O", 0.2564, 0.2896, 0.4413], ["O", 0.7297, 0.9921, 0.8252], ["O", 0.3118, 0.0701, 0.2592], ["O", 0.5497, 0.3657, 0.9118], ["O", 0.8719, 0.7237, 0.3867], ["O", 0.1545, 0.63, 0.1505], ["B", 0.7774, 0.2599, 0.5483], ["O", 0.054, 0.4084, 0.1002], ["Sc", 0.8184, 0.0878, 0.9437], ["B", 0.3664, 0.3929, 0.6718], ["B", 0.8418, 0.6076, 0.3878], ["O", 0.6594, 0.7351, 0.1684], ["O", 0.8391, 0.4375, 0.7689], ["Sc", 0.8323, 0.591, 0.6733], ["O", 0.0168, 0.5829, 0.6783], ["O", 0.4647, 0.3204, 0.6944], ["B", 0.5411, 0.4332, 0.0112], ["O", 0.8636, 0.4757, 0.0479], ["Sc", 0.0017, 0.233, 0.1925], ["Sc", 0.9137, 0.1079, 0.6617], ["O", 0.0699, 0.1017, 0.5841], ["O", 0.8976, 0.2514, 0.5276], ["O", 0.6567, 0.8826, 0.0172], ["O", 0.0267, 0.5753, 0.3347], ["Sc", 0.0543, 0.9031, 0.8835], ["O", 0.5573, 0.8501, 0.7764], ["Sc", 0.7699, 0.3095, 0.0702], ["O", 0.8294, 0.2856, 0.2281], ["Sc", 0.3566, 0.902, 0.3044], ["O", 0.2242, 0.4966, 0.4116], ["Sc", 0.3759, 0.2216, 0.3125], ["Sc", 0.1437, 0.475, 0.2494], ["O", 0.9443, 0.798, 0.1552], ["O", 0.483, 0.7782, 0.0706], ["O", 0.2942, 0.6399, 0.988], ["O", 0.1258, 0.7362, 0.4975], ["Sc", 0.7299, 0.5896, 0.1136], ["Sc", 0.0797, 0.1739, 0.9279], ["O", 0.5207, 0.9147, 0.3548], ["O", 0.1161, 0.7373, 0.9767], ["O", 0.2721, 0.343, 0.2079], ["O", 0.9282, 0.1985, 0.035], ["O", 0.8974, 0.9332, 0.0058], ["Sc", 0.5921, 0.6712, 0.7943], ["Sc", 0.0812, 0.2451, 0.4752], ["O", 0.3823, 0.915, 0.9386], ["O", 0.9978, 0.3151, 0.8285], ["O", 0.5509, 0.1787, 0.2302], ["O", 0.4906, 0.0589, 0.0687], ["O", 0.6341, 0.4375, 0.0872], ["O", 0.0116, 0.9161, 0.3677], ["O", 0.6693, 0.831, 0.4884], ["Sc", 0.7804, 0.8094, 0.8971], ["O", 0.7906, 0.2759, 0.8811], ["O", 0.7115, 0.2832, 0.4509], ["B", 0.6292, 0.9015, 0.3989], ["Sc", 0.2915, 0.0193, 0.8119], ["B", 0.2126, 0.7861, 0.4327], ["O", 0.4405, 0.4977, 0.0372], ["O", 0.0509, 0.1207, 0.3306], ["O", 0.8502, 0.9646, 0.5962], ["O", 0.3177, 0.0474, 0.6381], ["O", 0.7182, 0.9801, 0.3541], ["O", 0.2342, 0.1877, 0.8415], ["B", 0.5718, 0.1286, 0.1208], ["Sc", 0.3868, 0.2743, 0.8641], ["B", 0.9364, 0.9086, 0.1179], ["Sc", 0.5555, 0.982, 0.9003], ["O", 0.4596, 0.1129, 0.814], ["O", 0.2878, 0.4099, 0.7628], ["O", 0.7609, 0.7488, 0.7234], ["Sc", 0.0699, 0.5606, 0.5063], ["O", 0.605, 0.0518, 0.5688], ["O", 0.1617, 0.908, 0.7488], ["O", 0.4492, 0.6023, 0.857], ["O", 0.4677, 0.1915, 0.4514], ["O", 0.9467, 0.7381, 0.872], ["O", 0.6993, 0.6594, 0.9422], ["O", 0.8614, 0.541, 0.4927], ["B", 0.1941, 0.6655, 0.0462], ["B", 0.0252, 0.6721, 0.9302], ["B", 0.9831, 0.4768, 0.0343], ["Sc", 0.8434, 0.8865, 0.4412], ["O", 0.3127, 0.8808, 0.128], ["O", 0.098, 0.3908, 0.5827], ["O", 0.3562, 0.2481, 0.0414], ["O", 0.0246, 0.3476, 0.3346], ["O", 0.1646, 0.2029, 0.0947], ["O", 0.2236, 0.7711, 0.3147], ["O", 0.9677, 0.0666, 0.8285], ["B", 0.8792, 0.3426, 0.8288], ["B", 0.3919, 0.8519, 0.0415], ["O", 0.1619, 0.0089, 0.9642], ["O", 0.0309, 0.5497, 0.9427], ["B", 0.6027, 0.7992, 0.0872], ["Sc", 0.0994, 0.443, 0.7431], ["Sc", 0.0454, 0.7387, 0.2851], ["Sc", 0.6577, 0.3732, 0.7603], ["Sc", 0.6788, 0.9112, 0.6572], ["Sc", 0.6216, 0.1335, 0.3967], ["O", 0.7368, 0.2402, 0.6582], ["O", 0.6763, 0.1498, 0.0568]]}, "run_times": ["r²SCAN and HSE06 on the channel's crystal in our DFT code (8 atoms): 8 s on 16 vCPUs (Intel Xeon).", "melt, quench and vibrations of the glass with PET-MAD, 6 runs (115 atoms): 1,455 to 3,035 s each on 4 vCPUs (AMD EPYC, Intel Xeon).", "r²SCAN relaxation of the glass in our DFT code, 6 runs (115 atoms): 181 to 1,124 s each on 16 vCPUs (AMD EPYC, Intel Xeon).", "levels of the glass in our DFT code, once with HSE06 and twice with dielectric-dependent PBE0, 6 runs (115 atoms): 339 to 747 s each on 16 vCPUs (AMD EPYC, Intel Xeon).", "melt and quench of the insulator on the channel with PET-MAD, 10 runs (285 atoms): 635 to 2,278 s each on 16 vCPUs (AMD EPYC, Intel Xeon).", "r²SCAN relaxation of the stack in our DFT code, 10 runs (381 atoms): 304 to 565 s each on 16 vCPUs (AMD EPYC, Intel Xeon)."]}